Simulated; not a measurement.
{"formula": "Zr4Ta3", "space_group": "I4/mmm", "property": "Bader charges", "method": {"name": "r²SCAN, with Bader's analysis of the density", "program": "our DFT code", "known_error": "In our tests on over 100 crystals, our DFT code's and VASP's mean charges of an element differed by 0.01 e in the median, and by about 0.3 e at most, in perchlorates, where our DFT code's match a calculation with all the electrons."}, "notes": ["Sites are numbered by element in the order of the structure's list, and are given only where an element's atoms differ by 0.05 e or more.", "A Bader charge is not an oxidation state: in a salt it's usually smaller, and in an alloy it also counts how the atoms share the space.", "Our own script averages the atoms' charges, and gives any maximum of the density on a bond between two like atoms of a non-metal or metalloid to those atoms.", "Electrons between the atoms, as in an electride, count as an atom's unless the density has a maximum there.", "The values leave out spin–orbit coupling."], "structure": {"cell": {"a": 3.406, "c": 25.158}, "sites": [["Zr", "4e", 0, 0, 0.1494], ["Zr", "4e", 0, 0, 0.4328], ["Ta", "2a", 0, 0, 0], ["Ta", "4e", 0, 0, 0.2783]], "relaxed_in": "r²SCAN", "starting_structure": "a calculated one from the Alexandria database"}, "values": {"mean_charges_e": {"Zr": 0.54, "Ta": -0.72}, "charges_of_unlike_sites_e": {"Ta1": -1.08, "Ta2": -0.54}, "mean_basin_volumes_Å3": {"Zr": 19.2, "Ta": 23.0}}, "ground_state": {"method": "r²SCAN", "program": "our DFT code", "energy_above_hull_meV_per_atom": 141, "magnetic_order": "none"}, "run_times": {"this_property": ["Our DFT code, r²SCAN single point with Bader charges (7 atoms, 675 k-points): 42 s on 4 vCPUs (Intel Xeon)."]}}